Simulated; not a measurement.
{"series": "Responses to fields and strains: ZnO with 12 Mg on cation sites, in a cell of 48 formula units, stress-free", "what_changes": "the dopants' arrangement", "about": "These values are gathered from the members' own records, and the series may have further members that aren't given here. A pair of members is compared in the methods that have both. The methods disagree on it if two put it in opposite orders, each by more than any stated margin, and it's otherwise too close to tell if one is within that margin. Signs are counted likewise. A percentage is null where the mean size is within the margin. Agreement between methods doesn't show that they're right.", "quantities": [{"quantity": "the wurtzite phase's static permittivity along c", "methods_and_checks": ["DFT, for one domain at 0 K, from structures that the learned potential PET-MAD proposed. Each functional has its own relaxations. Against measurements, the static permittivity of stress-free cells in r²SCAN+rVV10 had errors of +12 to +18% (2 values) in ZnO and its alloys."], "members": [{"member": "in quasi-random arrangement 1", "r²SCAN+rVV10": 8.5, "r²SCAN": 8.61, "PBEsol": 9.39, "LDA": 8.81, "HSE06": 8.29}, {"member": "in quasi-random arrangement 2", "r²SCAN+rVV10": 8.5, "r²SCAN": 8.6, "PBEsol": 9.38, "LDA": 8.81, "HSE06": 8.29}, {"member": "in quasi-random arrangement 3", "r²SCAN+rVV10": 8.5, "r²SCAN": 8.61, "PBEsol": 9.39, "LDA": 8.82, "HSE06": 8.29}, {"member": "in quasi-random arrangement 4", "r²SCAN+rVV10": 8.5, "r²SCAN": 8.61, "PBEsol": 9.39, "LDA": 8.81, "HSE06": 8.29}, {"member": "filling adjacent basal planes in turn", "r²SCAN+rVV10": 8.32, "r²SCAN": 8.42, "PBEsol": 9.17, "LDA": 8.65, "HSE06": 8.13}, {"member": "confined to every second basal plane", "r²SCAN+rVV10": 8.42, "r²SCAN": 8.52, "PBEsol": 9.29, "LDA": 8.74, "HSE06": 8.2}, {"member": "filling whole columns along c", "r²SCAN+rVV10": 8.46, "r²SCAN": 8.57, "PBEsol": 9.34, "LDA": 8.77, "HSE06": 8.25}], "agreement": {"margin": 0.05, "all methods": {"on_each_member's_sign": {"agree": 7, "disagree": 0}, "on_each_pair's_order": {"agree": 10, "disagree": 0, "too_close_to_tell": 11}}, "r²SCAN against r²SCAN+rVV10": {"on_each_member's_sign": {"agree": 7, "disagree": 0}, "on_each_pair's_order": {"agree": 10, "disagree": 0, "too_close_to_tell": 11}, "mean_difference": 0.106, "mean_absolute_difference_as_percent_of_the_mean_size": 1.2, "mean_absolute_difference_in_changes_between_members_as_percent_of_their_mean_size": 8.1}, "PBEsol against r²SCAN+rVV10": {"on_each_member's_sign": {"agree": 7, "disagree": 0}, "on_each_pair's_order": {"agree": 10, "disagree": 0, "too_close_to_tell": 11}, "mean_difference": 0.879, "mean_absolute_difference_as_percent_of_the_mean_size": 10.4, "mean_absolute_difference_in_changes_between_members_as_percent_of_their_mean_size": 23.0}, "LDA against r²SCAN+rVV10": {"on_each_member's_sign": {"agree": 7, "disagree": 0}, "on_each_pair's_order": {"agree": 10, "disagree": 0, "too_close_to_tell": 11}, "mean_difference": 0.316, "mean_absolute_difference_as_percent_of_the_mean_size": 3.7, "mean_absolute_difference_in_changes_between_members_as_percent_of_their_mean_size": 12.2}, "HSE06 against r²SCAN+rVV10": {"on_each_member's_sign": {"agree": 7, "disagree": 0}, "on_each_pair's_order": {"agree": 10, "disagree": 0, "too_close_to_tell": 11}, "mean_difference": -0.209, "mean_absolute_difference_as_percent_of_the_mean_size": 2.5, "mean_absolute_difference_in_changes_between_members_as_percent_of_their_mean_size": 12.2}}}, {"quantity": "the wurtzite phase's e33, in C/m²", "methods_and_checks": ["DFT, for one domain at 0 K, from structures that the learned potential PET-MAD proposed. Each functional has its own relaxations. Against measurements, the constants e of stress-free cells in r²SCAN+rVV10 had errors of +9 to +43% (3 values) in ZnO and its alloys."], "members": [{"member": "in quasi-random arrangement 1", "r²SCAN+rVV10": 1.41, "r²SCAN": 1.35, "PBEsol": 1.34, "LDA": 1.4, "HSE06": 1.27}, {"member": "in quasi-random arrangement 2", "r²SCAN+rVV10": 1.41, "r²SCAN": 1.35, "PBEsol": 1.34, "LDA": 1.4, "HSE06": 1.27}, {"member": "in quasi-random arrangement 3", "r²SCAN+rVV10": 1.41, "r²SCAN": 1.35, "PBEsol": 1.34, "LDA": 1.41, "HSE06": 1.27}, {"member": "in quasi-random arrangement 4", "r²SCAN+rVV10": 1.41, "r²SCAN": 1.35, "PBEsol": 1.34, "LDA": 1.41, "HSE06": 1.27}, {"member": "filling adjacent basal planes in turn", "r²SCAN+rVV10": 1.43, "r²SCAN": 1.37, "PBEsol": 1.36, "LDA": 1.43, "HSE06": 1.29}, {"member": "confined to every second basal plane", "r²SCAN+rVV10": 1.41, "r²SCAN": 1.35, "PBEsol": 1.34, "LDA": 1.41, "HSE06": 1.27}, {"member": "filling whole columns along c", "r²SCAN+rVV10": 1.39, "r²SCAN": 1.34, "PBEsol": 1.32, "LDA": 1.39, "HSE06": 1.26}], "agreement": {"margin": 0.015, "all methods": {"on_each_member's_sign": {"agree": 7, "disagree": 0}, "on_each_pair's_order": {"agree": 6, "disagree": 0, "too_close_to_tell": 15}}, "r²SCAN against r²SCAN+rVV10": {"on_each_member's_sign": {"agree": 7, "disagree": 0}, "on_each_pair's_order": {"agree": 6, "disagree": 0, "too_close_to_tell": 15}, "mean_difference": -0.0586, "mean_absolute_difference_as_percent_of_the_mean_size": 4.2, "mean_absolute_difference_in_changes_between_members_as_percent_of_their_mean_size": null}, "PBEsol against r²SCAN+rVV10": {"on_each_member's_sign": {"agree": 7, "disagree": 0}, "on_each_pair's_order": {"agree": 11, "disagree": 0, "too_close_to_tell": 10}, "mean_difference": -0.07, "mean_absolute_difference_as_percent_of_the_mean_size": 5.0, "mean_absolute_difference_in_changes_between_members_as_percent_of_their_mean_size": null}, "LDA against r²SCAN+rVV10": {"on_each_member's_sign": {"agree": 7, "disagree": 0}, "on_each_pair's_order": {"agree": 9, "disagree": 0, "too_close_to_tell": 12}, "mean_difference": -0.00286, "mean_absolute_difference_as_percent_of_the_mean_size": 0.2, "mean_absolute_difference_in_changes_between_members_as_percent_of_their_mean_size": null}, "HSE06 against r²SCAN+rVV10": {"on_each_member's_sign": {"agree": 7, "disagree": 0}, "on_each_pair's_order": {"agree": 6, "disagree": 0, "too_close_to_tell": 15}, "mean_difference": -0.139, "mean_absolute_difference_as_percent_of_the_mean_size": 9.8, "mean_absolute_difference_in_changes_between_members_as_percent_of_their_mean_size": null}}}, {"quantity": "the wurtzite phase's d33 with its plane clamped, in pm/V", "methods_and_checks": ["DFT, for one domain at 0 K, from structures that the learned potential PET-MAD proposed. Each functional has its own relaxations. Against measurements, the constants d of stress-free cells in r²SCAN+rVV10 had errors of +71 to +122% (2 values) in ZnO and its alloys."], "members": [{"member": "in quasi-random arrangement 1", "r²SCAN+rVV10": 6.9, "r²SCAN": 6.63, "PBEsol": 6.79, "LDA": 6.53, "HSE06": 6.24}, {"member": "in quasi-random arrangement 2", "r²SCAN+rVV10": 6.89, "r²SCAN": 6.63, "PBEsol": 6.78, "LDA": 6.52, "HSE06": 6.23}, {"member": "in quasi-random arrangement 3", "r²SCAN+rVV10": 6.94, "r²SCAN": 6.66, "PBEsol": 6.83, "LDA": 6.57, "HSE06": 6.27}, {"member": "in quasi-random arrangement 4", "r²SCAN+rVV10": 6.9, "r²SCAN": 6.64, "PBEsol": 6.79, "LDA": 6.54, "HSE06": 6.24}, {"member": "filling adjacent basal planes in turn", "r²SCAN+rVV10": 7.04, "r²SCAN": 6.78, "PBEsol": 6.96, "LDA": 6.73, "HSE06": 6.38}, {"member": "confined to every second basal plane", "r²SCAN+rVV10": 6.93, "r²SCAN": 6.67, "PBEsol": 6.83, "LDA": 6.6, "HSE06": 6.26}, {"member": "filling whole columns along c", "r²SCAN+rVV10": 6.79, "r²SCAN": 6.54, "PBEsol": 6.67, "LDA": 6.44, "HSE06": 6.15}], "agreement": {"margin": 0.05, "all methods": {"on_each_member's_sign": {"agree": 7, "disagree": 0}, "on_each_pair's_order": {"agree": 11, "disagree": 0, "too_close_to_tell": 10}}, "r²SCAN against r²SCAN+rVV10": {"on_each_member's_sign": {"agree": 7, "disagree": 0}, "on_each_pair's_order": {"agree": 11, "disagree": 0, "too_close_to_tell": 10}, "mean_difference": -0.263, "mean_absolute_difference_as_percent_of_the_mean_size": 3.8, "mean_absolute_difference_in_changes_between_members_as_percent_of_their_mean_size": 12.5}, "PBEsol against r²SCAN+rVV10": {"on_each_member's_sign": {"agree": 7, "disagree": 0}, "on_each_pair's_order": {"agree": 11, "disagree": 0, "too_close_to_tell": 10}, "mean_difference": -0.106, "mean_absolute_difference_as_percent_of_the_mean_size": 1.5, "mean_absolute_difference_in_changes_between_members_as_percent_of_their_mean_size": 15.9}, "LDA against r²SCAN+rVV10": {"on_each_member's_sign": {"agree": 7, "disagree": 0}, "on_each_pair's_order": {"agree": 11, "disagree": 0, "too_close_to_tell": 10}, "mean_difference": -0.351, "mean_absolute_difference_as_percent_of_the_mean_size": 5.1, "mean_absolute_difference_in_changes_between_members_as_percent_of_their_mean_size": 31.8}, "HSE06 against r²SCAN+rVV10": {"on_each_member's_sign": {"agree": 7, "disagree": 0}, "on_each_pair's_order": {"agree": 11, "disagree": 0, "too_close_to_tell": 10}, "mean_difference": -0.66, "mean_absolute_difference_as_percent_of_the_mean_size": 9.5, "mean_absolute_difference_in_changes_between_members_as_percent_of_their_mean_size": 12.5}}}, {"quantity": "the wurtzite phase's thickness coupling kt², in %", "methods_and_checks": ["DFT, for one domain at 0 K, from structures that the learned potential PET-MAD proposed. Each functional has its own relaxations. This quantity wasn't checked against measurements in ZnO."], "members": [{"member": "in quasi-random arrangement 1", "r²SCAN+rVV10": 11.4, "r²SCAN": 10.5, "PBEsol": 9.9, "LDA": 10.5, "HSE06": 9.7}, {"member": "in quasi-random arrangement 2", "r²SCAN+rVV10": 11.4, "r²SCAN": 10.5, "PBEsol": 9.8, "LDA": 10.5, "HSE06": 9.7}, {"member": "in quasi-random arrangement 3", "r²SCAN+rVV10": 11.5, "r²SCAN": 10.6, "PBEsol": 9.9, "LDA": 10.6, "HSE06": 9.8}, {"member": "in quasi-random arrangement 4", "r²SCAN+rVV10": 11.4, "r²SCAN": 10.5, "PBEsol": 9.9, "LDA": 10.5, "HSE06": 9.8}, {"member": "filling adjacent basal planes in turn", "r²SCAN+rVV10": 12.0, "r²SCAN": 11.1, "PBEsol": 10.4, "LDA": 11.2, "HSE06": 10.3}, {"member": "confined to every second basal plane", "r²SCAN+rVV10": 11.6, "r²SCAN": 10.7, "PBEsol": 10.0, "LDA": 10.7, "HSE06": 9.9}, {"member": "filling whole columns along c", "r²SCAN+rVV10": 11.2, "r²SCAN": 10.3, "PBEsol": 9.6, "LDA": 10.3, "HSE06": 9.6}], "agreement": {"margin": 0.15, "all methods": {"on_each_member's_sign": {"agree": 7, "disagree": 0}, "on_each_pair's_order": {"agree": 10, "disagree": 0, "too_close_to_tell": 11}}, "r²SCAN against r²SCAN+rVV10": {"on_each_member's_sign": {"agree": 7, "disagree": 0}, "on_each_pair's_order": {"agree": 14, "disagree": 0, "too_close_to_tell": 7}, "mean_difference": -0.9, "mean_absolute_difference_as_percent_of_the_mean_size": 7.8, "mean_absolute_difference_in_changes_between_members_as_percent_of_their_mean_size": 0.0}, "PBEsol against r²SCAN+rVV10": {"on_each_member's_sign": {"agree": 7, "disagree": 0}, "on_each_pair's_order": {"agree": 12, "disagree": 0, "too_close_to_tell": 9}, "mean_difference": -1.57, "mean_absolute_difference_as_percent_of_the_mean_size": 13.7, "mean_absolute_difference_in_changes_between_members_as_percent_of_their_mean_size": 17.2}, "LDA against r²SCAN+rVV10": {"on_each_member's_sign": {"agree": 7, "disagree": 0}, "on_each_pair's_order": {"agree": 14, "disagree": 0, "too_close_to_tell": 7}, "mean_difference": -0.886, "mean_absolute_difference_as_percent_of_the_mean_size": 7.7, "mean_absolute_difference_in_changes_between_members_as_percent_of_their_mean_size": 10.3}, "HSE06 against r²SCAN+rVV10": {"on_each_member's_sign": {"agree": 7, "disagree": 0}, "on_each_pair's_order": {"agree": 11, "disagree": 0, "too_close_to_tell": 10}, "mean_difference": -1.67, "mean_absolute_difference_as_percent_of_the_mean_size": 14.5, "mean_absolute_difference_in_changes_between_members_as_percent_of_their_mean_size": 17.2}}}, {"quantity": "the wurtzite phase's C33, in GPa", "methods_and_checks": ["DFT, for one domain at 0 K, from structures that the learned potential PET-MAD proposed. Each functional has its own relaxations. Against measurements, the stiffness of stress-free cells in r²SCAN+rVV10 had errors of −19 to +14% (5 values) in ZnO and its alloys."], "members": [{"member": "in quasi-random arrangement 1", "r²SCAN+rVV10": 204.0, "r²SCAN": 203.0, "PBEsol": 197.0, "LDA": 215.0, "HSE06": 204.0}, {"member": "in quasi-random arrangement 2", "r²SCAN+rVV10": 204.0, "r²SCAN": 203.0, "PBEsol": 197.0, "LDA": 215.0, "HSE06": 204.0}, {"member": "in quasi-random arrangement 3", "r²SCAN+rVV10": 204.0, "r²SCAN": 203.0, "PBEsol": 197.0, "LDA": 215.0, "HSE06": 203.0}, {"member": "in quasi-random arrangement 4", "r²SCAN+rVV10": 204.0, "r²SCAN": 203.0, "PBEsol": 197.0, "LDA": 215.0, "HSE06": 204.0}, {"member": "filling adjacent basal planes in turn", "r²SCAN+rVV10": 203.0, "r²SCAN": 202.0, "PBEsol": 195.0, "LDA": 213.0, "HSE06": 203.0}, {"member": "confined to every second basal plane", "r²SCAN+rVV10": 204.0, "r²SCAN": 203.0, "PBEsol": 196.0, "LDA": 214.0, "HSE06": 203.0}, {"member": "filling whole columns along c", "r²SCAN+rVV10": 205.0, "r²SCAN": 204.0, "PBEsol": 198.0, "LDA": 216.0, "HSE06": 204.0}], "agreement": {"margin": 1.5, "all methods": {"on_each_member's_sign": {"agree": 7, "disagree": 0}, "on_each_pair's_order": {"agree": 0, "disagree": 0, "too_close_to_tell": 21}}, "r²SCAN against r²SCAN+rVV10": {"on_each_member's_sign": {"agree": 7, "disagree": 0}, "on_each_pair's_order": {"agree": 1, "disagree": 0, "too_close_to_tell": 20}, "mean_difference": -1.0, "mean_absolute_difference_as_percent_of_the_mean_size": 0.5, "mean_absolute_difference_in_changes_between_members_as_percent_of_their_mean_size": null}, "PBEsol against r²SCAN+rVV10": {"on_each_member's_sign": {"agree": 7, "disagree": 0}, "on_each_pair's_order": {"agree": 1, "disagree": 0, "too_close_to_tell": 20}, "mean_difference": -7.29, "mean_absolute_difference_as_percent_of_the_mean_size": 3.6, "mean_absolute_difference_in_changes_between_members_as_percent_of_their_mean_size": null}, "LDA against r²SCAN+rVV10": {"on_each_member's_sign": {"agree": 7, "disagree": 0}, "on_each_pair's_order": {"agree": 1, "disagree": 0, "too_close_to_tell": 20}, "mean_difference": 10.7, "mean_absolute_difference_as_percent_of_the_mean_size": 5.3, "mean_absolute_difference_in_changes_between_members_as_percent_of_their_mean_size": null}, "HSE06 against r²SCAN+rVV10": {"on_each_member's_sign": {"agree": 7, "disagree": 0}, "on_each_pair's_order": {"agree": 0, "disagree": 0, "too_close_to_tell": 21}, "mean_difference": -0.429, "mean_absolute_difference_as_percent_of_the_mean_size": 0.2, "mean_absolute_difference_in_changes_between_members_as_percent_of_their_mean_size": null}}}]}